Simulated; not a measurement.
{"formula": "NbB3", "space_group": "C2/c", "property": "plasma frequency and Fermi velocity", "method": {"name": "r²SCAN", "program": "The DFT code and BoltzTraP2 26.3.1", "known_error": "In our tests on 28 metals, its plasma frequencies missed the measured ones by 13% in the median and were mostly too high, most of all in the magnets Fe and FeSn, at 1.7 and 2.6 times the measured."}, "notes": ["BoltzTraP2 interpolated the bands from 2960 irreducible k-points. The sums over the Fermi surface are at 300 K, without spin–orbit coupling. The plasma frequency is Drude's, unscreened. All electrons are taken to have one mean free path λ, which isn't calculated. Correlations that make electrons heavier are left out."], "structure": {"cell": {"a": 5.347, "b": 3.078, "c": 16.842, "beta": 93.4}, "sites": [["Nb", "8f", 0.0179, 0.0437, 0.3485], ["B", "8f", 0.1174, 0.4568, 0.55], ["B", "8f", 0.1671, 0.4566, 0.75], ["B", "8f", 0.21, 0.4397, 0.9502]], "relaxed_in": "r²SCAN", "starting_structure": "a calculated one from the Open Quantum Materials Database"}, "values": {"plasma_frequency_eV": 4.75, "rms_fermi_velocity_1e5_m_per_s": 5.85, "resistivity_times_mean_free_path_1e-16_ohm_m2": 13.5, "lowest_plasma_frequency_eV": 4.08, "highest_plasma_frequency_eV": 5.11, "resistivity_times_mean_free_path_along_best_axis_1e-16_ohm_m2": 11.8, "resistivity_times_mean_free_path_along_worst_axis_1e-16_ohm_m2": 18.8}, "ground_state": {"method": "r²SCAN", "program": "dft", "energy_above_hull_meV_per_atom": 94, "magnetic_order": "none"}, "notes_on_the_results": {"notes": ["The plasma frequency is 5.11 eV at 3° from the normal to the bc plane, 4.98 along b and 4.08 at 3° from c, with a root mean square of 4.75. On their own k-mesh, these sums have 0.22 states per eV and atom at the Fermi level.", "The resistivity times λ is 11.8 × 10⁻¹⁶ Ω m² at 2° from the normal to the bc plane, 11.9 along b and 18.8 at 2° from c, with a harmonic mean of 13.5."]}, "run_times": {"this_property": ["r²SCAN single point with band energies, 8 runs (16 atoms, 392 k-points): from 9 s (bands at 152 k-points) to 27 s (bands at 1,480 k-points) on 16 vCPUs (AMD EPYC), summing to 2.4 min.", "BoltzTraP2, band interpolation and Boltzmann transport, 4 runs (16 atoms, 8 bands): from 8 s (152 irreducible k-points) to 44 s (2,960 irreducible k-points) on 4 vCPUs (Intel Xeon), summing to 73 s.", "Together these used 43 vCPU-minutes."]}}